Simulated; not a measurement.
{"formula": "C10H14MnO9", "space_group": "P-1", "property": "effective masses", "method": {"name": "r²SCAN+rVV10 without spin–orbit coupling or phonons, as the bare bands' conductivity masses, averaged over each edge's carriers at 300 K", "program": "The DFT code and BoltzTraP2 26.3.1", "known_error": "We have no test on magnets or on bands as narrow as its electrons' and holes', whose masses depend strongly on the functional, and whose real carriers often hop as small polarons."}, "notes": ["A carrier's mass is the harmonic mean over directions.", "The distance to the next band is the least at one k-point, among the states within 0.1 eV of the edge.", "The moments are held in their order, which a real crystal may have lost at 300 K. Another order, even of nearly the same energy, can halve or double a heavy mass.", "Values are capped at 50 mₑ. A heavier mass is only rough, and the interpolation's noise can make it far too light.", "The remaining notes are on the crystal's structure and ground state.", "Without a U, the gap in r²SCAN+rVV10 of a compound with moments on an open d shell can be several times too narrow.", "r²SCAN+rVV10 can choose the wrong magnetic order, or give one to a crystal that really has none."], "values": {"electron_mass_mₑ": 7.6, "electron_masses_by_direction_mₑ": {"along b": 2.9, "at 3° from a": 21, "normal to the ab plane": "over 50"}, "electron_mass_within_layers_mₑ": 19, "electron_density_of_states_mass_mₑ": 4.6, "effective_density_of_conduction_states_at_300_K_per_cm3": 2.5e+20, "distance_to_the_next_conduction_band_of_its_spin_eV": 0.03, "hole_mass_mₑ": "over 50", "hole_masses_by_direction_mₑ": {"at 7° from the normal to the ac plane": "over 50", "at 6° from a": "over 50", "normal to the ab plane": "over 50"}, "hole_mass_within_layers_mₑ": "over 50", "hole_density_of_states_mass_mₑ": 13, "effective_density_of_valence_states_at_300_K_per_cm3": 1.2e+21, "distance_to_the_next_valence_band_of_its_spin_eV": 0.27}, "structure": {"cell": {"a": 4.747, "b": 5.528, "c": 22.382, "alpha": 86.47, "beta": 85.23, "gamma": 86.29}, "sites": [["Mn", "1a", 0, 0, 0], ["Mn", "1f", 0.5, 0, 0.5], ["H", "2i", 0.004, 0.5167, 0.3338], ["H", "2i", 0.0455, 0.3037, 0.5064], ["H", "2i", 0.1093, 0.8924, 0.8489], ["H", "2i", 0.0944, 0.9633, 0.4164], ["H", "2i", 0.1477, 0.2189, 0.7675], ["H", "2i", 0.148, 0.4803, 0.2318], ["H", "2i", 0.1557, 0.6041, 0.1183], ["H", "2i", 0.2323, 0.6225, 0.7099], ["H", "2i", 0.2233, 0.5295, 0.9574], ["H", "2i", 0.2886, 0.3937, 0.4574], ["H", "2i", 0.303, 0.7739, 0.172], ["H", "2i", 0.325, 0.7387, 0.4116], ["H", "2i", 0.432, 0.7335, 0.9611], ["H", "2i", 0.4651, 0.8036, 0.3136], ["C", "2i", 0.1088, 0.648, 0.6706], ["C", "2i", 0.278, 0.885, 0.8132], ["C", "2i", 0.3105, 0.6851, 0.6151], ["C", "2i", 0.2866, 0.1452, 0.2782], ["C", "2i", 0.3018, 0.0654, 0.7676], ["C", "2i", 0.3024, 0.3284, 0.2323], ["C", "2i", 0.3523, 0.6715, 0.1317], ["C", "2i", 0.479, 0.6892, 0.8131], ["C", "2i", 0.4738, 0.8466, 0.0828], ["C", "2i", 0.482, 0.9456, 0.2781], ["O", "2i", 0.0851, 0.1469, 0.3248], ["O", "2i", 0.2428, 0.8501, 0.5764], ["O", "2i", 0.2461, 0.3323, 0.4994], ["O", "2i", 0.253, 0.6726, 0.979], ["O", "2i", 0.2262, 0.8545, 0.4384], ["O", "2i", 0.2753, 0.1984, 0.9384], ["O", "2i", 0.3149, 0.0276, 0.0671], ["O", "2i", 0.4399, 0.5199, 0.8591], ["O", "2i", 0.4694, 0.4533, 0.3884]], "relaxed_in": "r²SCAN+rVV10", "starting_structure": "a measured one from the Crystallography Open Database"}, "ground_state": {"method": "r²SCAN+rVV10", "program": "dft", "energy_above_hull_meV_per_atom": 166, "magnetic_order": "antiferromagnetic"}, "notes_on_the_results": {"notes": ["Electrons: 2.89 mₑ along b, 20.6 at 3° from a and 3800 normal to the ab plane, with a harmonic mean of 7.59. Within the layers the mass runs from 16.5 mₑ at 27° from [11−1] to 22.3 at 33° from a, with a harmonic mean of 18.9. Their density-of-states mass, with all bands and valleys, is 4.59 mₑ. At the edge's own wavevector, the next band of its spin lies 0.14 eV higher. Among the states within 0.1 eV of the edge, that vertical distance falls to about 0.03 eV.", "Holes: 170 mₑ at 7° from the normal to the ac plane, 1300 at 6° from a and over 100000 normal to the ab plane, with a harmonic mean of 450. Within the layers the mass runs from 900 mₑ at 25° from [1−11] to 1500 at 35° from the normal to the bc plane, with a harmonic mean of 1100. Their density-of-states mass, with all bands and valleys, is 13.3 mₑ. At the edge's own wavevector, the next band of its spin lies 0.31 eV lower. Among the states within 0.1 eV of the edge, that vertical distance falls to about 0.27 eV.", "The magnetic cell is twice as large as the crystal's primitive cell. That folds the bands, so the next band can be the same one, brought from another wavevector.", "The remaining notes are on the crystal's structure and ground state.", "Its volume ends 7% smaller than in the measured structure from which it began. The calculation leaves out thermal and zero-point expansion."]}, "run_times": {"this_property": ["r²SCAN+rVV10 single point with band energies, 7 runs (136 atoms, 40 k-points, spin-polarised): from 1.9 min (bands at 1 k-point) to 8.5 min (bands at 234 k-points) on 16 vCPUs (AMD EPYC), summing to 38 min.", "BoltzTraP2, band interpolation and Boltzmann transport (136 atoms, 20 bands, 223 irreducible k-points): 3 s on 4 vCPUs (AMD EPYC).", "Together these used 10 vCPU-hours."]}}